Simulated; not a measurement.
{"material": "amorphous Ti₃₈Zr₂₈Y₂₁Lu₁₃ oxide", "nominal_atomic_percent": {"Lu": 4.59, "O": 64.66, "Ti": 13.43, "Y": 7.42, "Zr": 9.89}, "how_its_cells_were_made": "The learned potential PET-MAD-S 1.6 cooled 6 melts of about 100 atoms (starting temperature 3700 to 4500 K) at 81 to 98 K/ps, with its pressure corrected to DFT's, to 45% of their starting temperature, and then to 300 K in a few ps. VASP, in r²SCAN+rVV10 without spin, then relaxed each glass's atoms and volume at 0 K. Springs kept the hot anions from pairing. So fast a quench leaves more disorder than a real glass has, and the composition may really crystallise or unmix.", "cell": "Number 5 of 6. One cell's values scatter about the glass's.", "atoms_in_the_cell": {"Lu": 5, "O": 64, "Ti": 13, "Y": 7, "Zr": 10}, "structure": {"method": "A learned potential's quench, last relaxed in r²SCAN+rVV10 by our DFT code.", "cubic_cell_side_angstrom": 10.692, "positions_angstrom": {"Lu": [[3.87, 9.6, 1.87], [9.82, 1.82, 4.87], [1.15, 7.68, 0.07], [6.1, 6.18, 8.54], [7.18, 0.52, 10.27]], "O": [[5.72, 2.86, 7.21], [0.38, 0.44, 3.66], [5.43, 3.12, 4.45], [3.17, 8.86, 10.42], [8.05, 3.68, 1.84], [2.51, 5.2, 2.9], [6.0, 5.13, 2.95], [8.16, 6.8, 8.75], [4.23, 8.01, 4.9], [10.01, 8.91, 5.0], [6.11, 5.64, 6.39], [3.66, 1.89, 9.01], [7.06, 9.16, 9.27], [8.7, 2.22, 10.68], [6.57, 0.82, 8.17], [6.22, 2.55, 10.52], [8.22, 3.35, 5.59], [8.29, 0.15, 1.41], [6.94, 5.45, 0.28], [4.08, 5.4, 4.65], [7.7, 4.17, 8.59], [9.28, 10.42, 9.64], [0.75, 6.45, 4.63], [5.41, 10.14, 0.27], [5.05, 0.01, 6.05], [9.45, 4.71, 10.46], [4.37, 7.38, 2.38], [4.04, 2.49, 2.46], [7.07, 7.46, 2.18], [4.25, 4.8, 1.19], [2.94, 0.23, 3.36], [0.31, 6.94, 8.77], [10.41, 2.79, 2.88], [1.79, 3.27, 0.82], [0.48, 6.04, 1.38], [9.3, 8.98, 7.5], [1.91, 8.38, 2.49], [2.46, 6.01, 10.32], [5.27, 8.14, 7.82], [9.55, 2.19, 8.2], [3.9, 10.25, 8.49], [8.69, 5.41, 3.77], [4.27, 5.05, 8.32], [7.14, 8.63, 4.98], [0.0, 1.12, 1.11], [1.13, 1.01, 9.04], [2.51, 4.32, 6.62], [0.94, 9.78, 10.68], [1.79, 8.71, 5.06], [0.71, 4.29, 8.59], [5.26, 7.24, 10.37], [8.04, 1.7, 3.5], [1.18, 9.51, 7.52], [9.72, 6.11, 6.54], [0.14, 3.7, 5.47], [8.6, 0.67, 6.36], [0.73, 1.3, 6.28], [3.57, 1.99, 6.19], [2.21, 2.71, 4.15], [2.29, 7.08, 7.01], [9.54, 8.05, 0.16], [9.87, 9.05, 2.38], [2.87, 0.76, 0.74], [5.56, 10.52, 3.14]], "Ti": [[0.53, 9.32, 3.73], [2.01, 5.07, 1.16], [10.13, 5.29, 4.97], [8.74, 8.48, 9.22], [4.69, 1.31, 7.62], [1.81, 2.76, 5.89], [4.94, 8.93, 9.62], [7.6, 3.79, 10.5], [2.47, 0.02, 9.79], [9.99, 10.04, 0.75], [4.24, 4.28, 3.07], [5.6, 6.46, 1.35], [9.04, 2.0, 1.9]], "Y": [[8.91, 6.1, 1.53], [7.03, 9.66, 6.84], [4.12, 2.72, 0.25], [0.09, 2.68, 10.0], [6.0, 6.86, 4.55], [7.61, 9.49, 3.08], [3.41, 9.01, 6.64]], "Zr": [[0.33, 7.92, 6.51], [10.36, 0.22, 7.73], [2.26, 5.57, 8.29], [2.71, 7.1, 3.95], [7.34, 3.7, 3.78], [4.51, 1.12, 4.24], [9.64, 5.37, 8.52], [1.64, 1.68, 2.46], [4.58, 4.3, 6.36], [7.75, 2.41, 7.32]]}}, "density": {"method": "The volume that VASP's r²SCAN+rVV10 gave after the learned potential's quench.", "known_error": "It was 4% from the measured density (root mean square) in 45 oxide glasses and dense films.", "g_per_cm3": 5.51}, "thermal_conductivity": {"method": "Calculated by the harmonic theory of Allen and Feldman, in r²SCAN+rVV10 without spin, by our plane-wave PAW DFT code. That relaxed the cell's atoms again at its volume, to 0.003 eV/Å, and found its force constants by perturbation theory, at 500 eV and Γ. They were interpolated to 4×4×4 wavevectors, with the long-ranged forces of the Born charges. A mode's diffusivity sums its couplings to the others by the heat flux, and we gave that sum's delta function a Gaussian's standard deviation of 1.2 meV, which is four spacings of the lower half of the modes. The modes have Bose–Einstein statistics, and the structure is frozen at every temperature. Anharmonicity, the long free paths of sound waves, any electrons' heat and a film's interfaces are left out.", "known_error": "It usually reads low, and it failed its check on films. For about 55 bulk oxide glasses at room temperature, it gave a median 0.8 of the measured value, and 0.65 to 1.1 for eight in ten. About a quarter of those were measured as diffusivities, which we multiplied by our own heat capacities. For 19 oxide and nitride films the median was 0.8 too, but that range was 0.5 to 1.6, and it predicted the changes between one laboratory's films no better than assuming none. In–Zn and In–Ga–Zn oxides read 0.45 to 0.75, and no oxide of Hf or Zr could be checked. Other temperatures are nearly unchecked, and the cold values can be much lower still, as Si₃N₄'s was at 100 K.", "at_300_k_w_per_m_k": 0.946, "along_x_y_and_z_at_300_k_w_per_m_k": [0.951, 0.922, 0.966], "by_temperature_w_per_m_k": {"100 K": 0.424, "150 K": 0.62, "200 K": 0.767, "250 K": 0.872, "300 K": 0.946, "400 K": 1.04, "500 K": 1.09, "600 K": 1.12}}, "dielectric_response": {"method": "Perturbation theory in r²SCAN+rVV10 by our DFT code, on a shifted 2×2×2 mesh, with the ions' part from the harmonic modes at Γ. One soft mode can dominate that part in a cell.", "known_error": "These weren't themselves checked against measurements. In 356 oxide cells both constants were a median 2% above those of a method in VASP, whose static constant erred by about 25% against measured oxides. That one was 1.6 to 1.8 times too high for five of nine films with much La or Zr, and only 0.4 to 0.6 of the four highest measured constants, those of Nb₂O₅, SrTa₂O₆, LaLuO₃ and a bismuth borate.", "electronic_dielectric_constant": 4.7, "static_dielectric_constant": 22.2, "mean_born_charges_e": {"Lu": 3.79, "O": -2.52, "Ti": 4.77, "Y": 4.07, "Zr": 5.15}}, "run_times": ["r²SCAN+rVV10 relaxation, perturbation theory with a field and Allen–Feldman sums in our DFT code (99 atoms): 607 s on 16 vCPUs (AMD EPYC)."]}